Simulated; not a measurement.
{"series": "Ions by the loss of OMe from M(OMe)4(OMe2), in the gas", "what_changes": "the central atom, M", "about": "These values are gathered from the members' own records, and the series may have further members that aren't given here. A pair of members is compared in the methods that have both. The methods disagree on it if two put it in opposite orders, each by more than any stated margin, and it's otherwise too close to tell if one is within that margin. Signs are counted likewise. A percentage is null where the mean size is within the margin. Agreement between methods doesn't show that they're right.", "quantities": [{"quantity": "the threshold at 0 K of dissociative attachment, with the electron on what is lost, in eV", "methods_and_checks": ["A threshold is the least energy that an electron has to bring for the parts at rest, with no barrier or resonance calculated, and a negative one means that the step gives out energy. Single points in PySCF, in a triple-zeta basis with diffuse functions (quadruple zeta for CCSD(T)), on ωB97X-D3(BJ) structures, with a shared spin–orbit shift and, unless the value is vertical, zero-point energy. A member may never have been made. Each ion has the lowest form that any start reached. Other isomers weren't searched for, and may lie lower. Thresholds of attachment aren't checked against measurements."], "members": [{"member": "e⁻ + Ti(OMe)4(OMe2) → Ti(OMe)3(OMe2) + OCH3⁻", "ωB97M-V": 2.29, "PBE0-D3(BJ)": 2.36, "r²SCAN-D4": 2.73, "B2GP-PLYP-D3(BJ)": 2.59}, {"member": "e⁻ + Zr(OMe)4(OMe2) → Zr(OMe)3(OMe2) + OCH3⁻", "ωB97M-V": 3.36, "PBE0-D3(BJ)": 3.24, "r²SCAN-D4": 3.22, "B2GP-PLYP-D3(BJ)": 3.43}, {"member": "e⁻ + Hf(OMe)4(OMe2) → Hf(OMe)3(OMe2) + OCH3⁻", "ωB97M-V": 3.69, "PBE0-D3(BJ)": 3.51, "r²SCAN-D4": 3.51, "B2GP-PLYP-D3(BJ)": 3.72}], "agreement": {"margin": 0.05, "all methods": {"on_each_member's_sign": {"agree": 3, "disagree": 0}, "on_each_pair's_order": {"agree": 3, "disagree": 0}}, "PBE0-D3(BJ) against ωB97M-V": {"on_each_member's_sign": {"agree": 3, "disagree": 0}, "on_each_pair's_order": {"agree": 3, "disagree": 0}, "mean_difference": -0.0767, "mean_absolute_difference_as_percent_of_the_mean_size": 4.0, "mean_absolute_difference_in_changes_between_members_as_percent_of_their_mean_size": 17.9}, "r²SCAN-D4 against ωB97M-V": {"on_each_member's_sign": {"agree": 3, "disagree": 0}, "on_each_pair's_order": {"agree": 3, "disagree": 0}, "mean_difference": 0.04, "mean_absolute_difference_as_percent_of_the_mean_size": 8.1, "mean_absolute_difference_in_changes_between_members_as_percent_of_their_mean_size": 44.3}, "B2GP-PLYP-D3(BJ) against ωB97M-V": {"on_each_member's_sign": {"agree": 3, "disagree": 0}, "on_each_pair's_order": {"agree": 3, "disagree": 0}, "mean_difference": 0.133, "mean_absolute_difference_as_percent_of_the_mean_size": 4.3, "mean_absolute_difference_in_changes_between_members_as_percent_of_their_mean_size": 19.3}}}, {"quantity": "the threshold at 0 K of dissociative ionisation, in eV", "methods_and_checks": ["A threshold is the least energy that an electron has to bring for the parts at rest, with no barrier or resonance calculated, and a negative one means that the step gives out energy. Single points in PySCF, in a triple-zeta basis with diffuse functions (quadruple zeta for CCSD(T)), on ωB97X-D3(BJ) structures, with a shared spin–orbit shift and, unless the value is vertical, zero-point energy. A member may never have been made. Each ion has the lowest form that any start reached. Other isomers weren't searched for, and may lie lower. The check that follows covers only the members that are marked as within it. On 16 measured thresholds of dissociative ionisation (of halomethanes, three hydrides and three carbonyls), ωB97M-V is off by a mean of 0.25 eV (2.1%), which passes the limit of 3% that was set beforehand, as do its trends."], "members": [{"member": "e⁻ + Ti(OMe)4(OMe2) → Ti(OMe)3(OMe2)⁺ + OCH3 + 2 e⁻", "ωB97M-V": 8.83, "PBE0-D3(BJ)": 8.64, "r²SCAN-D4": 8.71, "B2GP-PLYP-D3(BJ)": 8.75}, {"member": "e⁻ + Zr(OMe)4(OMe2) → Zr(OMe)3(OMe2)⁺ + OCH3 + 2 e⁻", "ωB97M-V": 9.04, "PBE0-D3(BJ)": 8.85, "r²SCAN-D4": 8.89, "B2GP-PLYP-D3(BJ)": 9.02}, {"member": "e⁻ + Hf(OMe)4(OMe2) → Hf(OMe)3(OMe2)⁺ + OCH3 + 2 e⁻", "ωB97M-V": 9.17, "PBE0-D3(BJ)": 8.97, "r²SCAN-D4": 9.01, "B2GP-PLYP-D3(BJ)": 9.16}], "agreement": {"margin": 0.05, "all methods": {"on_each_member's_sign": {"agree": 3, "disagree": 0}, "on_each_pair's_order": {"agree": 3, "disagree": 0}}, "PBE0-D3(BJ) against ωB97M-V": {"on_each_member's_sign": {"agree": 3, "disagree": 0}, "on_each_pair's_order": {"agree": 3, "disagree": 0}, "mean_difference": -0.193, "mean_absolute_difference_as_percent_of_the_mean_size": 2.1, "mean_absolute_difference_in_changes_between_members_as_percent_of_their_mean_size": 2.9}, "r²SCAN-D4 against ωB97M-V": {"on_each_member's_sign": {"agree": 3, "disagree": 0}, "on_each_pair's_order": {"agree": 3, "disagree": 0}, "mean_difference": -0.143, "mean_absolute_difference_as_percent_of_the_mean_size": 1.6, "mean_absolute_difference_in_changes_between_members_as_percent_of_their_mean_size": 11.8}, "B2GP-PLYP-D3(BJ) against ωB97M-V": {"on_each_member's_sign": {"agree": 3, "disagree": 0}, "on_each_pair's_order": {"agree": 3, "disagree": 0}, "mean_difference": -0.0367, "mean_absolute_difference_as_percent_of_the_mean_size": 0.4, "mean_absolute_difference_in_changes_between_members_as_percent_of_their_mean_size": 20.6}}}, {"quantity": "the threshold at 0 K of dissociative attachment, with the electron on what remains, in eV", "methods_and_checks": ["A threshold is the least energy that an electron has to bring for the parts at rest, with no barrier or resonance calculated, and a negative one means that the step gives out energy. Single points in PySCF, in a triple-zeta basis with diffuse functions (quadruple zeta for CCSD(T)), on ωB97X-D3(BJ) structures, with a shared spin–orbit shift and, unless the value is vertical, zero-point energy. A member may never have been made. Each ion has the lowest form that any start reached. Other isomers weren't searched for, and may lie lower. Thresholds of attachment aren't checked against measurements."], "members": [{"member": "e⁻ + Ti(OMe)4(OMe2) → Ti(OMe)3(OMe2)⁻ (as loosely held pieces) + OCH3", "note": "Ti(OMe)3(OMe2)⁻ has 1 stretched or broken Ti–O bond (4.67 Å). Without the long bond, its pieces are C3H9O3Ti (Hirshfeld charge -0.93) and C2H6O (Hirshfeld charge -0.07). So this value isn't comparable with an intact ion's. In ωB97M-V the form found of Ti(OMe)3(OMe2)⁻ lies 0.48 eV above Ti(OMe)4⁻ and CH3, which were calculated separately, so it's at best metastable, and a loose complex of those would be lower.", "ωB97M-V": 3.85, "PBE0-D3(BJ)": 3.94, "r²SCAN-D4": 4.22, "B2GP-PLYP-D3(BJ)": 4.31}, {"member": "e⁻ + Zr(OMe)4(OMe2) → Zr(OMe)3(OMe2)⁻ (as loosely held pieces) + OCH3", "note": "Zr(OMe)3(OMe2)⁻ has 1 stretched or broken Zr–O bond (5.14 Å). Without the long bond, its pieces are C3H9O3Zr (Hirshfeld charge -0.94) and C2H6O (Hirshfeld charge -0.06). So this value isn't comparable with an intact ion's. In ωB97M-V the form found of Zr(OMe)3(OMe2)⁻ lies 0.33 eV above Zr(OMe)4⁻ and CH3, which were calculated separately, so it's at best metastable, and a loose complex of those would be lower.", "ωB97M-V": 4.81, "PBE0-D3(BJ)": 4.61, "r²SCAN-D4": 4.67, "B2GP-PLYP-D3(BJ)": 4.91}, {"member": "e⁻ + Hf(OMe)4(OMe2) → Hf(OMe)3(OMe2)⁻ (as loosely held pieces) + OCH3", "note": "Hf(OMe)3(OMe2)⁻ has 1 stretched or broken Hf–O bond (4.86 Å). Without the long bond, its pieces are C3H9HfO3 (Hirshfeld charge -0.93) and C2H6O (Hirshfeld charge -0.07). So this value isn't comparable with an intact ion's. In ωB97M-V the form found of Hf(OMe)3(OMe2)⁻ lies 0.25 eV above Hf(OMe)4⁻ and CH3, which were calculated separately, so it's at best metastable, and a loose complex of those would be lower.", "ωB97M-V": 5.01, "PBE0-D3(BJ)": 4.76, "r²SCAN-D4": 4.87, "B2GP-PLYP-D3(BJ)": 5.11}], "agreement": {"margin": 0.05, "all methods": {"on_each_member's_sign": {"agree": 3, "disagree": 0}, "on_each_pair's_order": {"agree": 3, "disagree": 0}}, "PBE0-D3(BJ) against ωB97M-V": {"on_each_member's_sign": {"agree": 3, "disagree": 0}, "on_each_pair's_order": {"agree": 3, "disagree": 0}, "mean_difference": -0.12, "mean_absolute_difference_as_percent_of_the_mean_size": 4.0, "mean_absolute_difference_in_changes_between_members_as_percent_of_their_mean_size": 29.3}, "r²SCAN-D4 against ωB97M-V": {"on_each_member's_sign": {"agree": 3, "disagree": 0}, "on_each_pair's_order": {"agree": 3, "disagree": 0}, "mean_difference": 0.03, "mean_absolute_difference_as_percent_of_the_mean_size": 4.8, "mean_absolute_difference_in_changes_between_members_as_percent_of_their_mean_size": 44.0}, "B2GP-PLYP-D3(BJ) against ωB97M-V": {"on_each_member's_sign": {"agree": 3, "disagree": 0}, "on_each_pair's_order": {"agree": 3, "disagree": 0}, "mean_difference": 0.22, "mean_absolute_difference_as_percent_of_the_mean_size": 4.8, "mean_absolute_difference_in_changes_between_members_as_percent_of_their_mean_size": 31.0}}}]}